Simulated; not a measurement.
{"formula": "TaIr2", "space_group": "C2/m", "property": "relaxed structure and formation energy", "method": {"name": "r²SCAN", "program": "dft", "known_error": "On alloys and other crystals with few anions or none in our tests, it missed measured formation enthalpies by 0.05 eV per atom and volumes by 1.5% on average. Its competing phases and elements may have used any of our builds. Put on one zero, their energies agreed within 0.13 meV per atom in nine of ten, but about one magnetic run in fifty ended in another state."}, "notes": ["A learned potential took the relaxation's first steps, and DFT finished it. No distortion of lower symmetry was looked for, except any that an order of spins or orbitals brings, so the crystal may be unstable against one.", "The values with spin–orbit coupling rest on a further run, with no atom moved. All the others leave it out.", "The hull is built from a list of measured and predicted phases of these elements, in the same method. Most of those were relaxed by a learned potential and then loosely by DFT, which in a few left the potential's cell as it was.", "In our tests the cohesive energies of 22 transition metals missed by 0.4 eV per atom on average, and a compound carries its elements' errors in proportion.", "The states at the Fermi level are averaged over about 0.1 eV.", "A label such as Ir1 counts that element's sites, in the structure's order.", "The formation energy is relative to bcc Ta and fcc Ir."], "caution": "Some of these results are doubtful; see the notes after them.", "values": {"formation_energy_eV_per_atom": -0.663, "energy_above_hull_meV_per_atom": 60, "cohesive_energy_eV_per_atom": 8.06, "band_gap_eV": 0.0, "states_at_fermi_level_per_eV_per_atom": 0.61, "unenhanced_sommerfeld_coefficient_mJ_per_K2_per_mol_of_atoms": 1.44, "density_g_per_cm3": 20.43, "volume_Å3_per_atom": 15.31, "magnetic_order": "none", "formation_energy_with_spin_orbit_eV_per_atom": -0.667, "band_gap_with_spin_orbit_eV": 0.0, "states_at_fermi_level_with_spin_orbit_per_eV_per_atom": 0.62, "dimensions_of_bonding": 3, "is_polar": false, "nearest_neighbours_Å": {"Ta–Ir": 2.71}, "neighbours": {"Ta": "10 Ir at 2.71 to 2.95 Å and 2 Ta at 3.06 Å [cuboctahedron]", "Ir1": "6 Ta (4 at 2.75 and 2 at 2.95 Å) and 6 Ir (2 at 2.76 and 4 at 2.79 Å) [cuboctahedron]", "Ir2": "4 Ta at 2.71 Å and 8 Ir (2 at 2.76, 2 at 2.77 and 4 at 2.83 Å) [cuboctahedron]", "Ir3": "5 Ta (3 at 2.72, 1 at 2.76 and 1 at 2.77 Å) and 7 Ir at 2.77 to 2.88 Å [cuboctahedron]"}, "lowest_mixture_of_other_formulas": [{"formula": "TaIr3", "space_group": "Pm-3m", "share_of_atoms": 0.667, "formation_energy_eV_per_atom": -0.751, "structure_is_from": "the Materials Project"}, {"formula": "TaIr", "space_group": "Cmcm", "share_of_atoms": 0.333, "formation_energy_eV_per_atom": -0.652, "structure_is_by_analogy": true}], "energy_above_that_mixture_meV_per_atom": 56}, "structure": {"cell": {"a": 8.756, "b": 3.958, "c": 5.514, "beta": 105.92}, "sites": [["Ta", "4i", 0.3491, 0, 0.1918], ["Ir", "2a", 0, 0, 0], ["Ir", "2c", 0, 0, 0.5], ["Ir", "4i", 0.3281, 0, 0.682]], "relaxed_in": "r²SCAN", "before_relaxation": {"source": "a calculated one from the Alexandria database", "space_group": "C2/m", "cell": {"a": 8.814, "b": 3.985, "c": 5.55, "beta": 105.96}, "sites": [["Ta", "4i", 0.3488, 0, 0.1917], ["Ir", "2a", 0, 0, 0], ["Ir", "2c", 0, 0, 0.5], ["Ir", "4i", 0.3281, 0, 0.6816]]}}, "notes_on_the_results": {"notes": ["The crystal lies 60 meV per atom above another structure of this formula, one from our own calculations in space group I4_1/amd. That structure has a formation energy of −0.723 eV per atom and 15.2 Å³ per atom, and is listed with 12 atoms in its primitive cell. On its own mesh of k-points, that structure's gap is zero in r²SCAN.", "The TaIr in the mixture lies 11 meV per atom below a measured form, which is in space group Pmma (COD 1523600).", "No lower state came from starting with parallel or opposed spins."]}, "run_times": {"relaxation_and_ground_state": ["The learned potential PET-MAD, first guess at the structure, which DFT may not use (6 atoms): 18 s on 4 vCPUs (AMD EPYC).", "r²SCAN single point, 8 runs (6 atoms): from 11 s (400 k-points, light settings) to 29 s (972 k-points) on 4 vCPUs (Intel Xeon), summing to 2.4 min.", "r²SCAN single point, 4 runs (12 atoms, spin-polarised, light settings): from 10 s (196 k-points) to 21 s (200 k-points) on 16 vCPUs, summing to 62 s.", "r²SCAN relaxation, 2 runs (6 atoms): 12 s (972 k-points, 4 steps) and 14 s (450 k-points, 5 steps) on 16 vCPUs (Intel Xeon).", "r²SCAN single point with band energies (6 atoms, 480 k-points, bands at 614 k-points): 11 s on 16 vCPUs (Intel Xeon).", "r²SCAN single point with density of states (6 atoms, 240 k-points, 1,920-point k-mesh for the density of states): 7 s on 16 vCPUs (Intel Xeon).", "r²SCAN+SOC single point with density of states (6 atoms, 240 k-points, 1,920-point k-mesh for the density of states): 47 s on 16 vCPUs (Intel Xeon).", "Together these used 51 vCPU-minutes."]}}